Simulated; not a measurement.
{"material": "amorphous SiO₂/largely crystalline HfO₂ with an oxide layer of Ag, at 10.9×10¹⁴ cations/cm²", "family": "thinner and thicker dipole layers between amorphous silica and largely crystalline hafnia", "design": {"dopant": "Ag", "codopant": null, "share": 50, "cations": 12}, "added_cations_1e14_per_cm2": {"Ag": 10.88}, "method": "Learned potentials made this structure. NEP89 quenched the two films, and PET-MAD relaxed them, and then, with every mass set to 25 u, melted the middle of the stack at 5000 K, held it at 3200 K for 4.5 ps, cooled it to 1400 K in 9 ps and then to 100 K, and relaxed it. r²SCAN at 500 eV (PAW, Γ point, dipole correction) then relaxed it for up to 12 steps, towards 0.12 eV/Å. Atoms tagged 0 stayed where the potentials put them, and those tagged 2 moved as one body. The undoped stacks' and crystalline oxides' values were calculated beforehand in the DFT code, with the same PAW files. A threshold shift is the vacuum step of a blank, which is the same stack with a layer of HfO₂, less this stack's. The blank's layer has as many cations as this one. What HSE06 adds to the blank is taken from a blank with eight. No cell was tested for whether bonds still join the silica to the hafnia.", "check_against_measurements": "At this dose the method failed its check. With La, Al and Y, mean shifts from the blank were 0.37 V off, where predicting no shift gives 0.29, though the three came out in the measured order. From the stack with no layer, which wasn't the check's zero, they were 0.20 V off. The measured values were interpolated or scaled from other doses, and the other elements and quantities are unchecked at this one. No measured shift was compared for Ag.", "limits": "There is no silicon channel, gate metal or fixed charge, and the layer was put at the interface by hand. The potentials have no explicit long-range electrostatics. PET-MAD's energies favour large dipoles more than r²SCAN's do, so it probably exaggerates differences between layers. The slab's free faces can set its gap. The melt's height is fixed by an assumed volume for each oxide, which the added thickness mostly repeats.", "note": "This is one small glass. Its step scatters from glass to glass by 0.6 to 1.2 V, depending on the layer, so only the mean of many is a prediction. A state's shares are as the DFT code divides it among the atoms, and another division would give other shares.", "zero_of_the_shifts": "The blank only adds HfO₂ to HfO₂, which should shift nothing, yet its vacuum step lies 0.41 ± 0.05 V from that of the stack with no layer, for an unknown cause. So the zero of these shifts is unsure by about that much, and those from the blank were mostly more negative than the measured ones.", "threshold_shift_of_all_cells_V": {"mean": -1.134, "standard_error": 0.082, "cells": 111, "mean_from_the_stack_with_no_layer": -0.73}, "r2SCAN": {"vacuum_step_hafnia_less_silica_eV": -0.743, "slab_gap_eV": 0.575, "highest_filled_state_shares": {"O": 0.44, "Si": 0.0, "Hf": 0.03, "Ag": 0.53}, "lowest_empty_state_shares": {"O": 0.33, "Si": 0.01, "Hf": 0.01, "Ag": 0.64}, "threshold_shift_V": -1.0, "largest_force_left_eV_per_angstrom": 0.11, "dopants": {"Ag": {"effective_coordination_number": 2.61, "oxygen_bond_angstrom": 2.276, "share_of_its_oxygens_on_Si": 0.44, "share_of_its_oxygens_on_Hf": 0.56}}, "Si_O_Si_bridges": 45, "oxygens_on_one_Si": 6, "O_O_bonds": 0}, "structure_from_the_learned_potentials": {"cell_angstrom": [10.5, 10.5, 29.0], "elements": "O O O O Si O O Si Si Si O O Si O O O O Si Si O O O O O Si Si O Si O O O O O Si Si Si O Si Si Si Si O O O O O O Si O O O O O O O O O O Si Si Si O O Si O O Si O O O Si O O O O O Hf O O Hf O O O O Hf O O O O O O O Hf O Hf O Hf O O Hf O O Hf Hf Hf Hf O Hf Hf O O Hf O O Hf O O O O O O Hf Hf O Hf O O O O O Hf Hf Hf O O Hf O Hf O O Hf O O O O Ag Ag O Ag O Ag Ag Ag O Ag Ag Ag Ag Ag Ag O O", "tags": "101101000001100010010001011001010111111110001101100101011110111010010001211112222122122111112211122211121112211212122121211121121212222212211222111111111111111111", "positions_angstrom": [[4.373, 8.049, 10.171], [8.428, 9.501, 7.179], [1.348, 2.466, 9.284], [2.394, 8.191, 12.049], [6.46, 1.243, 5.703], [9.194, 4.852, 12.367], [7.334, 5.438, 5.42], [0.918, 10.482, 6.217], [5.293, 10.36, 7.948], [8.407, 6.592, 5.878], [3.147, 2.494, 5.786], [7.112, 6.002, 11.084], [5.74, 8.971, 10.256], [2.041, 4.934, 5.756], [6.105, 4.55, 7.67], [6.341, 0.931, 7.295], [5.222, 10.347, 9.542], [0.314, 2.493, 8.03], [7.405, 8.448, 7.875], [1.539, 10.373, 9.853], [0.814, 1.424, 6.94], [8.409, 8.034, 5.048], [5.873, 8.886, 7.486], [4.839, 5.187, 9.932], [0.693, 5.272, 6.624], [5.872, 0.302, 12.649], [6.198, 1.708, 11.893], [3.574, 0.929, 5.831], [9.287, 2.164, 8.423], [5.429, 2.775, 9.5], [3.861, 0.274, 7.307], [4.26, 0.308, 12.849], [2.281, 0.068, 5.319], [0.505, 9.455, 8.989], [1.747, 8.688, 13.466], [3.277, 7.235, 11.088], [5.665, 4.235, 12.444], [0.711, 6.423, 9.437], [9.091, 1.109, 9.657], [8.504, 5.037, 10.912], [2.826, 1.017, 13.055], [7.872, 6.982, 7.37], [10.147, 10.115, 5.269], [5.003, 0.852, 5.033], [6.157, 9.392, 11.771], [0.319, 7.98, 9.574], [0.218, 3.897, 7.289], [6.672, 2.387, 10.5], [2.239, 1.644, 11.672], [9.927, 5.966, 5.853], [1.153, 6.205, 7.852], [4.375, 6.435, 12.049], [7.592, 0.254, 5.043], [1.848, 10.312, 13.559], [3.555, 4.084, 7.797], [6.161, 8.093, 19.766], [2.599, 7.95, 14.646], [7.537, 1.117, 9.95], [1.226, 1.355, 10.482], [6.264, 4.364, 6.038], [5.546, 5.419, 11.403], [9.562, 10.134, 9.231], [7.792, 3.613, 10.484], [4.898, 4.13, 8.71], [10.132, 1.461, 10.886], [6.743, 2.852, 5.588], [3.355, 4.049, 6.171], [9.821, 5.59, 9.951], [0.94, 9.397, 7.421], [4.732, 4.597, 5.483], [8.635, 9.6, 5.57], [7.119, 8.435, 9.51], [4.61, 9.613, 22.152], [8.704, 9.56, 18.266], [0.706, 4.326, 19.797], [8.801, 0.824, 16.061], [9.941, 7.889, 18.573], [7.379, 0.867, 23.911], [2.081, 9.611, 21.945], [0.839, 2.614, 23.534], [7.378, 7.869, 23.923], [8.086, 4.374, 20.245], [7.378, 4.362, 23.918], [4.935, 4.367, 23.96], [2.679, 2.373, 16.125], [4.935, 7.861, 23.962], [4.614, 2.616, 22.146], [3.063, 2.691, 18.306], [8.481, 0.858, 20.414], [8.36, 6.559, 18.076], [6.272, 0.5, 19.114], [0.582, 6.3, 18.01], [6.084, 2.614, 23.54], [9.857, 9.613, 22.154], [4.554, 7.684, 18.64], [6.726, 0.132, 13.987], [7.346, 6.235, 19.758], [4.937, 0.866, 23.962], [7.33, 6.122, 21.962], [6.082, 9.613, 23.543], [5.64, 5.795, 18.859], [3.582, 9.602, 18.49], [7.439, 2.493, 19.731], [0.833, 6.114, 23.536], [1.808, 2.717, 19.912], [9.966, 0.773, 17.654], [0.81, 0.975, 19.542], [3.496, 7.864, 22.431], [6.078, 6.115, 23.543], [8.802, 2.394, 18.291], [3.314, 4.227, 16.261], [8.743, 7.865, 22.445], [0.798, 7.899, 20.06], [7.328, 9.615, 21.958], [7.5, 9.629, 19.838], [4.613, 6.116, 22.143], [10.191, 4.368, 23.965], [0.915, 1.798, 16.728], [2.132, 7.867, 23.909], [3.236, 6.141, 18.22], [9.859, 6.117, 22.15], [1.873, 6.039, 19.768], [1.906, 9.658, 19.713], [3.291, 0.911, 20.312], [3.499, 4.365, 22.428], [0.721, 9.436, 17.969], [2.85, 2.169, 14.153], [2.085, 2.616, 21.945], [3.25, 4.408, 20.278], [2.132, 4.361, 23.902], [4.445, 1.072, 18.624], [3.5, 0.864, 22.429], [8.746, 4.366, 22.443], [10.192, 0.865, 23.963], [9.861, 2.618, 22.151], [0.837, 9.611, 23.535], [5.291, 7.946, 16.793], [8.749, 0.865, 22.44], [2.132, 0.862, 23.899], [8.661, 7.838, 20.316], [4.424, 4.364, 18.01], [2.082, 6.12, 21.95], [10.19, 7.862, 23.967], [7.334, 2.62, 21.956], [5.567, 2.885, 18.998], [1.709, 6.874, 16.282], [3.306, 9.574, 16.026], [4.144, 1.075, 16.623], [7.358, 2.46, 16.106], [0.148, 8.438, 13.632], [7.795, 4.894, 14.051], [7.284, 7.685, 13.543], [9.73, 4.419, 17.915], [2.133, 6.317, 10.305], [4.703, 6.932, 14.546], [5.319, 4.153, 14.55], [6.148, 9.321, 15.476], [9.382, 9.902, 14.648], [6.916, 6.317, 16.198], [9.901, 6.634, 13.09], [5.954, 4.102, 16.578], [3.281, 7.788, 20.301]]}, "structure_after_r2SCAN": {"cell_angstrom": [10.5, 10.5, 29.0], "elements": "O O O O Si O O Si Si Si O O Si O O O O Si Si O O O O O Si Si O Si O O O O O Si Si Si O Si Si Si Si O O O O O O Si O O O O O O O O O O Si Si Si O O Si O O Si O O O Si O O O O O Hf O O Hf O O O O Hf O O O O O O O Hf O Hf O Hf O O Hf O O Hf Hf Hf Hf O Hf Hf O O Hf O O Hf O O O O O O Hf Hf O Hf O O O O O Hf Hf Hf O O Hf O Hf O O Hf O O O O Ag Ag O Ag O Ag Ag Ag O Ag Ag Ag Ag Ag Ag O O", "tags": "101101000001100010010001011001010111111110001101100101011110111010010001211112222122122111112211122211121112211212122121211121121212222212211222111111111111111111", "positions_angstrom": [[4.427, 8.042, 10.115], [8.428, 9.501, 7.179], [1.363, 2.496, 9.259], [2.441, 8.301, 11.92], [6.46, 1.243, 5.703], [9.236, 4.918, 12.321], [7.334, 5.438, 5.42], [0.918, 10.482, 6.217], [5.293, 10.36, 7.948], [8.407, 6.592, 5.878], [3.147, 2.494, 5.786], [7.12, 6.04, 11.077], [5.767, 8.988, 10.244], [2.041, 4.934, 5.756], [6.105, 4.55, 7.67], [6.341, 0.931, 7.295], [5.239, 10.363, 9.54], [0.314, 2.493, 8.03], [7.405, 8.448, 7.875], [1.56, 10.394, 9.821], [0.814, 1.424, 6.94], [8.409, 8.034, 5.048], [5.873, 8.886, 7.486], [4.856, 5.185, 9.935], [0.693, 5.272, 6.624], [5.893, 0.354, 12.607], [6.188, 1.763, 11.862], [3.574, 0.929, 5.831], [9.287, 2.164, 8.423], [5.443, 2.775, 9.477], [3.861, 0.274, 7.307], [4.29, 0.329, 12.839], [2.281, 0.068, 5.319], [0.516, 9.464, 8.989], [1.771, 8.798, 13.321], [3.307, 7.266, 11.036], [5.676, 4.295, 12.462], [0.725, 6.433, 9.43], [9.117, 1.113, 9.666], [8.506, 5.08, 10.882], [2.877, 1.099, 12.971], [7.872, 6.982, 7.37], [10.147, 10.115, 5.269], [5.003, 0.852, 5.033], [6.179, 9.426, 11.757], [0.344, 7.99, 9.579], [0.218, 3.897, 7.289], [6.693, 2.414, 10.472], [2.346, 1.7, 11.56], [9.927, 5.966, 5.853], [1.153, 6.205, 7.852], [4.39, 6.486, 12.029], [7.592, 0.254, 5.043], [1.848, 10.423, 13.436], [3.555, 4.084, 7.797], [6.255, 8.322, 19.557], [2.619, 8.076, 14.498], [7.567, 1.132, 9.971], [1.269, 1.378, 10.444], [6.264, 4.364, 6.038], [5.558, 5.457, 11.399], [9.572, 10.135, 9.239], [7.798, 3.651, 10.471], [4.898, 4.13, 8.71], [10.18, 1.472, 10.876], [6.743, 2.852, 5.588], [3.355, 4.049, 6.171], [9.822, 5.613, 9.917], [0.94, 9.397, 7.421], [4.732, 4.597, 5.483], [8.635, 9.6, 5.57], [7.15, 8.459, 9.508], [4.704, 9.844, 21.943], [8.807, 9.787, 18.062], [0.794, 4.525, 19.63], [8.947, 1.007, 15.835], [10.03, 8.119, 18.358], [7.472, 1.098, 23.703], [2.175, 9.842, 21.737], [0.932, 2.845, 23.325], [7.472, 8.1, 23.714], [8.184, 4.608, 20.016], [7.472, 4.593, 23.709], [5.029, 4.598, 23.751], [2.775, 2.596, 15.965], [5.029, 8.092, 23.754], [4.708, 2.847, 21.938], [3.146, 2.885, 18.113], [8.556, 1.092, 20.201], [8.429, 6.806, 17.868], [6.382, 0.706, 18.831], [0.626, 6.475, 17.835], [6.177, 2.845, 23.332], [9.951, 9.844, 21.946], [4.622, 7.891, 18.49], [6.786, 0.229, 13.926], [7.434, 6.468, 19.568], [5.03, 1.097, 23.754], [7.424, 6.353, 21.754], [6.176, 9.844, 23.335], [5.715, 6.013, 18.7], [3.676, 9.811, 18.302], [7.532, 2.733, 19.528], [0.927, 6.345, 23.328], [1.883, 2.91, 19.719], [10.064, 0.979, 17.459], [0.878, 1.182, 19.366], [3.589, 8.095, 22.223], [6.172, 6.346, 23.335], [8.883, 2.607, 18.075], [3.466, 4.443, 16.091], [8.836, 8.097, 22.236], [0.886, 8.116, 19.842], [7.422, 9.846, 21.75], [7.59, 9.864, 19.628], [4.706, 6.347, 21.935], [10.285, 4.599, 23.756], [1.01, 2.033, 16.57], [2.226, 8.098, 23.701], [3.29, 6.367, 18.049], [9.952, 6.348, 21.942], [1.923, 6.243, 19.585], [2.003, 9.878, 19.527], [3.381, 1.124, 20.102], [3.592, 4.596, 22.22], [0.838, 9.659, 17.756], [2.9, 2.294, 14.012], [2.179, 2.847, 21.737], [3.356, 4.626, 20.036], [2.226, 4.592, 23.694], [4.546, 1.284, 18.42], [3.594, 1.095, 22.22], [8.84, 4.597, 22.235], [10.286, 1.096, 23.754], [9.955, 2.849, 21.942], [0.931, 9.842, 23.327], [5.267, 8.072, 16.591], [8.843, 1.096, 22.232], [2.226, 1.093, 23.691], [8.758, 8.069, 20.098], [4.461, 4.587, 17.926], [2.176, 6.351, 21.741], [10.283, 8.093, 23.758], [7.428, 2.851, 21.748], [5.632, 3.091, 18.862], [1.725, 6.968, 16.085], [3.168, 9.739, 15.957], [4.215, 1.264, 16.424], [7.471, 2.604, 15.905], [0.171, 8.533, 13.431], [8.033, 4.854, 14.118], [7.37, 7.815, 13.522], [9.794, 4.605, 17.638], [2.154, 6.328, 10.291], [4.719, 7.058, 14.47], [5.521, 4.337, 14.535], [6.09, 9.444, 15.336], [9.489, 10.004, 14.508], [6.985, 6.442, 16.124], [9.929, 6.724, 12.962], [6.101, 4.27, 16.525], [3.358, 8.026, 20.11]]}, "run_times": ["melt and quench of 2 cells with the learned potential PET-MAD, 64 runs (162 atoms): 2,714 to 6,648 s each on 4 vCPUs (AMD EPYC, Intel Xeon).", "r²SCAN relaxation, 126 runs (162 atoms): 126 to 1,139 s each on 16 vCPUs (AMD EPYC, Intel Xeon).", "HSE06 single point, 3 runs (162 atoms): 479 to 527 s each on 16 vCPUs (AMD EPYC)."]}